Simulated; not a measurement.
{"formula": "Sr5Ta4O15", "space_group": "P-3m1", "property": "band gap", "method": {"name": "HSE06, without phonons or spin–orbit coupling, but for the values that name the coupling", "program": "dft", "known_error": "In our tests on 35 oxides of early transition metals to which it gave over 4 eV, HSE06's gap was always wider than the measured one, mostly an edge of absorption, by 1.0 eV on average."}, "notes": ["The change that spin–orbit coupling makes to the gap is from HSE06 made self-consistent with it."], "caution": "The crystal's structure or ground state is in some doubt; see the notes after the results.", "values": {"band_gap_eV": 4.48, "gap_type": "indirect", "valence_top_at": "A", "conduction_bottom_at": "Γ", "least_direct_gap_eV": 4.52, "least_direct_gap_at": "Γ", "band_gap_with_spin_orbit_eV": 4.39, "gap_type_with_spin_orbit": "indirect, but nearly direct", "least_direct_gap_with_spin_orbit_eV": 4.42}, "measured": ["Measured: band gap 4.75 eV (powder).", "Measured: band gap 4.51 eV (powder, optical absorption).", "Measured: band gap 4.75 eV (hexagonal, powder)."], "structure": {"cell": {"a": 5.661, "c": 11.536}, "sites": [["Sr", "1a", 0, 0, 0], ["Sr", "2d", "1/3", "2/3", 0.2219], ["Sr", "2d", "1/3", "2/3", 0.5599], ["Ta", "2c", 0, 0, 0.318], ["Ta", "2d", "1/3", "2/3", 0.8952], ["O", "3e", 0.5, 0, 0], ["O", "6i", 0.1651, 0.8349, 0.8073], ["O", "6i", 0.1687, 0.8313, 0.3909]], "relaxed_in": "r²SCAN", "starting_structure": "a calculated one from the Materials Project"}, "ground_state": {"method": "r²SCAN", "program": "dft", "energy_above_hull_meV_per_atom": 14, "band_gap_eV": 3.56, "band_gap_with_spin_orbit_eV": 3.45, "magnetic_order": "none"}, "notes_on_the_results": {"notes": ["At their nearest, the two edges' k-points lie 0.27 Å⁻¹ apart.", "The remaining notes are on the crystal's structure and ground state.", "The crystal lies 14 meV per atom above another structure of this formula, one from the Materials Project in space group P-3c1."]}, "run_times": {"this_property": ["HSE06 single point with band energies (24 atoms, 36 k-points, bands at 1 k-point): 82 s on 16 vCPUs (AMD EPYC).", "HSE06 single point (24 atoms, 18 k-points): 37 s on 16 vCPUs (AMD EPYC).", "HSE06+SOC single point (24 atoms, 18 k-points): 6.7 min on 16 vCPUs (AMD EPYC).", "Together these used 2.3 vCPU-hours."]}}